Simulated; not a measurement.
{"formula": "YB6", "space_group": "Pm-3m", "property": "relaxed structure and ground state", "method": {"name": "BEEF-vdW", "program": "VASP 6.6.1", "in_general": "The crystal is relaxed with density functional theory in VASP, a plane-wave PAW code, using BEEF-vdW, a nonlocal van der Waals functional that was trained on molecules, solids and surfaces, with spin. DFT starts from a learned potential's guess (PET-MAD or PET-OMat) where that lies near the starting structure, and from the starting structure too where the guess goes far. A few collinear magnetic orders are tried wherever a moment survives, and the relaxation keeps the starting symmetry unless such an order lowers it. All this is at 0 K, for perfectly ordered crystals, without zero-point energy, spin–orbit coupling or a Hubbard U. VASP gives the energies, forces and stresses, and our own optimiser moves the atoms and the cell, with the stress corrected for the finite cutoff."}, "values": {"volume_Å3_per_atom": 9.83, "density_g_per_cm3": 3.71, "formation_energy_eV_per_atom": -0.397, "band_gap_eV": 0.0, "magnetic_order": "none"}, "structure": {"cell": {"a": 4.097}, "sites": [["Y", "1a", 0, 0, 0], ["B", "6f", 0.1986, 0.5, 0.5]], "relaxed_in": "BEEF-vdW", "starting_structure": "a calculated one from the Materials Project", "before_relaxation": {"space_group": "Pm-3m", "cell": {"a": 4.09}, "sites": [["Y", "1a", 0, 0, 0], ["B", "6f", 0.1989, 0.5, 0.5]]}}, "notes_on_the_results": {"notes": ["Relaxed YB₆: space group Pm-3m, 7 atoms in the primitive cell, 9.83 Å³ per atom, 3.71 g/cm³", "Neighbours: Y has 24 B at 3.01 Å. B has 5 B (1 at 1.63 and 4 at 1.75 Å) and 4 Y at 3.01 Å.", "Formation energy: −0.397 eV per atom, from hcp Y (space group P6_3/mmc) and α-rhombohedral B (space group R-3m).", "Magnetism: no moments survive from a start with parallel spins.", "Band gap (BEEF-vdW): none, so it is a metal. The density of states at the Fermi level, averaged over about 0.1 eV, is 0.12 per eV per atom."]}, "run_times": {"this_calculation": ["VASP, BEEF-vdW single point, 2 runs (7 atoms): 14 s (5×5×5 k-mesh, spin-polarised, light settings) and 21 s (686 k-points) on 16 vCPUs.", "The learned potential PET-OMat, finite-difference Hessian to precondition DFT's relaxation (7 atoms): 5 s on 4 vCPUs (AMD EPYC).", "VASP, BEEF-vdW relaxation (7 atoms, 7×7×7 k-mesh, 3 steps): 52 s on 16 vCPUs (AMD EPYC).", "VASP, BEEF-vdW single point with band energies (7 atoms, 686 k-points, bands at 78 k-points): 32 s on 16 vCPUs (Intel Xeon).", "Together these used 32 vCPU-minutes."]}}